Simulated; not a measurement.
{"step": "SiClN(CH3)2* → SiN(CH3)2* + Cl*", "face": "hexagonal MoSi₂(10-11)", "about": "Part of a network of reactions for the thermal atomic layer deposition of MoSi2 on itself. The slab was cut from the crystal at rev-vdW-DF2's lattice (a = 4.612, c = 6.600 Å), and is 6.8 Å thick, with its lowest 45% of atoms held and Si outermost. In rev-vdW-DF2 it had the lowest surface energy, by only 0.7%, of 24 endings of 6 low-index faces that aren't polar, each in its smallest cell, at chemical potentials midway between those of the film's equilibria with its two neighbouring solids. In rev-vdW-DF2's tests of this slab with Cl, CO and an adatom, a finer k-mesh than the energies' moved an energy of adsorption by up to 0.02 eV (1.5%), a wider cell (where the site was the same) by 0.02 eV (1.3%), and more held layers by 0.03 eV (2.0%), where the percentages are of those energies' mean size. The solid MoSi2 of a cycle's reactions is the usual form, against which this one's static energy is +0.028 eV an atom in rev-vdW-DF2. The film is taken to be this form of the crystal, though it may grow in another, or be amorphous.", "method": "Plane-wave PAW DFT in our DFT code. rev-vdW-DF2 made the structures and vibrations, from starts that learned potentials proposed, and r²SCAN+rVV10, optB88-vdW and RPBE are single points on those structures. optB88-vdW is close kin to rev-vdW-DF2, so their agreement shows little, and RPBE has no dispersion, so it binds large fragments too weakly. A star marks what is adsorbed. Each fragment is alone in its cell on a clean face, where a film that grows is crowded and rough. Energies are electronic, with no zero-point energy unless they say so. The slab is Mo18Si42, with its lowest 27 atoms held, in a cell of 1.07 nm² by 25 Å, with a dipole correction. Its k-mesh is 2×2 shifted for structures and 3×3 for energies, which are extrapolated from a Gaussian smearing of 0.2 eV. Each energy had a search for lower electronic states. rev-vdW-DF2's also tested for a magnet, and the other methods have spin only where it found one. Wavenumbers are with the slab held still, so by the reduced mass the stretch of a bond to one of its atoms is too low, by up to about half where that atom is much the lighter. Reactants and products are each at their lowest found, and apart, from runs that aren't among those timed here. Atoms count as bonded within 1.22 times the sum of their covalent radii plus 0.1 Å, and hollows of different stacking aren't told apart.", "search": "The learned potential PET-MAD began 18 scans and 40 guesses with the bonds half made, and refined the lowest, which it also tried at 24 other places. Another learned potential climbed from 32 copies of the lowest tops. DFT tried 2 of the lowest paths, and a lower one may exist. Moves between sites and conformers are taken to be faster than the step. One calculator jumped between all these structures, which is the likely cause of any warning on its trajectory's energy.", "known_errors": ["Against 15 barriers of small molecules on Ru, Rh, Ir and NiAl, derived from measurements (three are those of functionals that match molecular beams, one of them RPBE), the mean absolute error was 0.41 eV (46% of the mean size) in rev-vdW-DF2, 0.50 (55%) in r²SCAN+rVV10, 0.35 (39%) in optB88-vdW and 0.16 (18%) in RPBE. On average rev-vdW-DF2 put the 7 from the gas 0.56 eV (77%) too low, the 5 splittings on the surface 0.29 eV (31%) too low and the 3 recombinations 0.28 eV (22%) too high. In rev-vdW-DF2, 29 differences between them of over 0.2 eV (0.87 on average) were 58% off, and 86% had the right sign. So rev-vdW-DF2 missed our pass mark (0.2 eV and 25%, with differences under 50% off and 85% right in sign). RPBE met it. Trends between faces are barely tested. No measured case had a halogen, a precursor or a large ligand, or was on Mo or a silicide.", "A random 162 steps were searched again on PET-MAD alone, about three times as hard and from another seed. In rev-vdW-DF2 its top was over 0.1 eV lower (about 14% of a typical barrier) in 24, and that much higher in 11. Only 10 of the lower ones were converged saddles that lead to the products, and those were at most 0.5 eV lower.", "As a test of the program alone, VASP made r²SCAN+rVV10 single points on the same structures for 1099 steps of smaller fragments without spin. Its barriers differed from our DFT code's by a mean 0.004 eV (0.6% of their mean size), and by at most 0.03."], "outcome": "The top is a saddle that was converged on DFT's forces, with a negative curvature along its mode. DFT relaxations from its two sides gave the structures before and after it. Those could stop at 0.05 eV/Å, so either may be a shelf and no true minimum.", "top_above_the_reactants_eV": {"rev-vdW-DF2": 0.56, "r²SCAN+rVV10": 0.65, "optB88-vdW": 0.56, "RPBE": 0.43, "range": "0.22 eV, 40% of their mean size (0.09 eV without RPBE)"}, "reaction_energy_eV": {"rev-vdW-DF2": -0.22, "r²SCAN+rVV10": -0.34, "optB88-vdW": -0.24, "RPBE": -0.41, "range": "0.19 eV, 63% of their mean size (0.12 eV without RPBE)", "signs": "agree"}, "rates": {"about": "By transition-state theory, at kT/h over the highest in free energy of the top and the two sides, with no tunnelling, diffusion or count of equivalent paths. Where two fragments meet, a constant is per site, and is to be multiplied by both coverages. The adsorbate's atoms vibrate harmonically on a rigid slab, with imaginary modes and those under 50 cm⁻¹ raised to that, which understates the entropy of what is loosely bound.", "°C": [200, 300, 400], "forward": {"rev-vdW-DF2_zero_point_change_to_the_top_eV": -0.05, "rev-vdW-DF2_prefactor_over_the_top_at_300_°C_per_s": "2.1e+13", "log10_rate_constant_per_s": {"rev-vdW-DF2": [7.8, 8.8, 9.6], "r²SCAN+rVV10": [6.8, 8.0, 8.8], "optB88-vdW": [7.8, 8.8, 9.5], "RPBE": [9.2, 10.0, 10.5], "range": [2.4, 2.0, 1.7], "range_without_RPBE": [1.0, 0.8, 0.8]}}, "backward": {"rev-vdW-DF2_zero_point_change_to_the_top_eV": -0.02, "rev-vdW-DF2_prefactor_over_the_top_at_300_°C_per_s": "1.6e+12", "log10_rate_constant_per_s": {"rev-vdW-DF2": [4.1, 5.5, 6.5], "r²SCAN+rVV10": [1.8, 3.6, 4.9], "optB88-vdW": [3.8, 5.3, 6.3], "RPBE": [3.4, 5.0, 6.0], "range": [2.3, 1.9, 1.6], "range_without_RPBE": [2.3, 1.9, 1.6]}}}, "in_rev-vdW-DF2": {"apart": {"SiClN(CH3)2*": "N to 1 Si; Si to 2 Mo and 3 Si", "SiN(CH3)2*": "Si to 2 Mo and 3 Si", "Cl*": "Cl to 1 Mo and 1 Si"}, "along_the_path": {"before": {"eV_against_the_top_on_the_structures_mesh": -0.56, "parting_Si10–Cl11_Å": 2.12, "bonded": "N to 1 Si; Si to 2 Mo and 3 Si"}, "top": {"eV_against_the_top_on_the_structures_mesh": 0.0, "parting_Si10–Cl11_Å": 2.43, "bonded": "Si to 2 Mo and 3 Si; Cl to 1 Si"}, "after": {"eV_against_the_top_on_the_structures_mesh": -0.54, "parting_Si10–Cl11_Å": 3.46, "bonded": "Si to 2 Mo and 3 Si; Cl to 1 Si"}}, "at_the_top": {"bonds_to_the_slab_Å": {"Si10–Mo(s)": [2.53, 2.57], "Si10–Si(s)": [2.69, 2.76, 2.77], "Cl11–Si(s)": [2.46]}, "own_bonds_Å": {"C1–N5": 1.47, "N5–C6": 1.46, "N5–Si10": 1.78, "Si10–Cl11": 2.43}, "bader_charge_e": -0.33, "bader_charges_e": {"C1": 0.31, "N5": -1.39, "C6": 0.32, "Si10": 0.99, "Cl11": -0.66}, "work_function_eV": {"clean": 5.07, "with_it": 4.43}, "d_band_centre_of_the_bonded_atoms_when_clean_eV": -0.19, "largest_move_of_a_slab_atom_Å": 0.19, "wavenumbers_cm-1": "83i 72 102 107 122 154 159 182 206 239 264 332 348 408 613 922 1024 1064 1112 1118 1219 1383 1405 1410 1422 1428 1447 2892 2898 2959 2964 2989 3012", "structure_Å": "C1 0.00 0.00 2.46; H2 -0.48 -0.90 2.88; H3 0.75 -0.32 1.72; H4 0.53 0.54 3.27; N5 -1.02 0.86 1.84; C6 -2.03 1.23 2.82; H7 -2.47 0.32 3.26; H8 -2.84 1.81 2.36; H9 -1.59 1.84 3.63; Si10 -0.47 1.96 0.55; Cl11 1.23 3.07 1.88; Mo(s) 0.54 1.00 -1.56; Mo(s) -0.89 3.82 -1.18; Si(s) 1.59 3.29 -0.54; Si(s) -1.61 -0.30 -0.58; Si(s) -3.12 2.47 -0.04"}}, "run_times": ["a search for a fragment's poses with the learned potential PET-MAD (71 atoms): 513 s on 16 vCPUs (AMD EPYC).", "a search for a step's saddles with the learned potential PET-MAD (71 atoms): 912 s on 16 vCPUs (AMD EPYC).", "rev-vdW-DF2 search for a saddle and its ends in our DFT code, with the learned potential PET-MAD choosing the steps (71 atoms): 815 s on 16 vCPUs (Intel Xeon).", "rev-vdW-DF2 relaxation of a slab in our DFT code (60 atoms): 35 s on 16 vCPUs (Intel Xeon).", "rev-vdW-DF2 single point on a slab in our DFT code, with a search for lower electronic states, 3 runs (60 to 71 atoms): 21 to 195 s each on 16 vCPUs (AMD EPYC, Intel Xeon).", "r²SCAN+rVV10 single point on a slab in our DFT code, with a search for lower electronic states, 2 runs (60 to 71 atoms): 94 to 318 s each on 16 vCPUs (Intel Xeon).", "optB88-vdW single point on a slab in our DFT code, with a search for lower electronic states, 2 runs (60 to 71 atoms): 38 to 47 s each on 16 vCPUs (AMD EPYC, Intel Xeon).", "RPBE single point on a slab in our DFT code, with a search for lower electronic states, 2 runs (60 to 71 atoms): 25 to 33 s each on 16 vCPUs (Intel Xeon).", "searches for saddles and their ends with a learned potential, and not DFT (71 atoms): 25 s on one shared H100.", "rev-vdW-DF2 force constants of an adsorbate by finite differences in our DFT code, 2 runs (71 atoms): 309 to 371 s each on 16 vCPUs (AMD EPYC)."]}